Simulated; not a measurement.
{"formula": "C6H8GdNO9S", "space_group": "P-1", "property": "refractive index and optical absorption", "method": {"name": "r²SCAN+rVV10 by independent particles, moved to HSE06's gap, without excitons, local fields, phonons or spin–orbit coupling", "program": "dft", "known_error": "We have no test on magnets, and in our tests on 54 other crystals with direct gaps over 1.2 eV, it missed the refractive index measured below the gap by 3% on average."}, "notes": ["Coordinates of k are in the reciprocal axes of the conventional cell.", "The remaining notes are on the crystal's structure and ground state.", "The gap in r²SCAN+rVV10 is typically 20 to 30% too narrow, by our tests.", "r²SCAN+rVV10 can choose the wrong magnetic order, or give one to a crystal that really has none."], "caution": "The crystal's structure or ground state is in some doubt; see the notes after the results.", "structure": {"cell": {"a": 6.824, "b": 8.711, "c": 9.697, "alpha": 92.72, "beta": 103.52, "gamma": 98.32}, "sites": [["N", "2i", 0.2054, 0.239, 0.0323], ["H", "2i", 0.0323, 0.6735, 0.4636], ["H", "2i", 0.1551, 0.3182, 0.2224], ["H", "2i", 0.1829, 0.4206, 0.5494], ["H", "2i", 0.2277, 0.7393, 0.8704], ["H", "2i", 0.3589, 0.2681, 0.0771], ["H", "2i", 0.3652, 0.8522, 0.1209], ["H", "2i", 0.3792, 0.6203, 0.3633], ["H", "2i", 0.4896, 0.4434, 0.732], ["Gd", "2i", 0.3, 0.1091, 0.5955], ["C", "2i", 0.0736, 0.8575, 0.1631], ["C", "2i", 0.0799, 0.2701, 0.1149], ["C", "2i", 0.1273, 0.7627, 0.9371], ["C", "2i", 0.1433, 0.1741, 0.8937], ["C", "2i", 0.1629, 0.924, 0.3108], ["C", "2i", 0.2019, 0.8262, 0.0775], ["O", "2i", 0.0512, 0.9805, 0.3821], ["O", "2i", 0.1133, 0.3193, 0.5667], ["O", "2i", 0.2639, 0.6096, 0.5131], ["O", "2i", 0.2803, 0.1509, 0.832], ["O", "2i", 0.3118, 0.8526, 0.657], ["O", "2i", 0.3501, 0.9279, 0.3672], ["O", "2i", 0.3976, 0.2433, 0.4049], ["O", "2i", 0.4373, 0.6312, 0.7638], ["O", "2i", 0.4649, 0.6515, 0.2983], ["S", "2i", 0.4053, 0.7139, 0.6332]], "relaxed_in": "r²SCAN+rVV10", "starting_structure": "a measured one from the Crystallography Open Database"}, "values": {"refractive_index_at_long_wavelengths": 1.69, "electronic_permittivity": 2.85, "refractive_index_at_589_nm": 1.73, "refractive_index_at_589_nm_by_polarisation": {"at 21° from b": 1.54, "nearly perpendicular to the bc plane": 1.79, "at 24° from c": 1.83}, "birefringence_at_long_wavelengths": 0.254, "birefringence_at_589_nm": 0.293, "abbe_number": 23, "onset_of_direct_absorption_at_1_per_μm_eV": 4.03, "onset_above_band_gap_eV": 0.01, "onset_of_direct_absorption_at_10_per_μm_eV": 4.05, "direct_absorption_at_589_nm_per_μm": 0, "efficiency_of_an_ideal_solar_cell_0.5_μm_thick_by_direct_absorption_percent": 0.0}, "ground_state": {"method": "r²SCAN+rVV10", "program": "dft", "energy_above_hull_meV_per_atom": 99, "magnetic_order": "ferromagnetic", "kind_of_order_is_decided_in_this_method": false}, "notes_on_the_results": {"notes": ["Every transition is moved up by 0.79 eV, which makes the least direct gap 4.03 eV, as in HSE06. That is also its band gap, to within 0.02 eV.", "The transition across r²SCAN+rVV10's least direct gap, at the zone-boundary point k = (0, 0.5, 0), is forbidden or nearly so: its Kane energy 2|p|²/m is under 0.01 eV. The first transition at that point whose mean Kane energy is 1 eV or more lies 0.05 eV higher. But absorption is strong just above that gap, so the transition across the least direct gap doesn't describe the edge.", "Some polarisation reaches 1 per μm at 4.03 eV, and at 5.14 eV all of them do, a spread of 1.11 eV. The first polarisation lies at 36° from c and the last at 18° from b, 89° apart. In between, the strongest absorption falls back to 0.00 per μm, at 4.27 eV.", "Up to 11 eV, the mean ε₂, smoothed, has 6 peaks, of which the lowest in energy and the most prominent are 1.9 at 4.1 eV, 2.1 at 4.4 eV, 2.2 at 5.6 eV and 1.4 at 6.9 eV.", "In a magnet one shift for all transitions is crude, and those within an ion's own shell, which colour many such crystals, are missing. Local fields would lower the index and the absorption most for light polarised perpendicular to its chains. r²SCAN+rVV10 misplaces the f levels of Gd, so the transitions from or to them are unreliable.", "The onsets share the error of HSE06's gap. In our tests on crystals other than halides to which it gave 4 to 6 eV, HSE06 missed 14 measured band gaps by 0.4 eV on average, nearly always too narrow, and 28 edges of absorption by as much, either way.", "The remaining notes are on the crystal's structure and ground state.", "The magnetic order is undecided, since the lowest states are too close to rank with confidence."]}, "run_times": {"this_property": ["HSE06 single point with band energies (52 atoms, 12 k-points, bands at 7 k-points, spin-polarised): 2.1 min on 16 vCPUs (AMD EPYC).", "r²SCAN+rVV10 single point with independent-particle optics, 2 runs (52 atoms, 72 k-points, spin-polarised): 2.6 min (1 k-point for the optics, 99 empty bands) and 60 min (155 empty bands) on 16 vCPUs (AMD EPYC).", "Together these used 17 vCPU-hours."]}}